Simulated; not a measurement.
{"formula": "AuIn2Te4", "space_group": "P3m1", "property": "optical response and colour of a metal", "method": {"name": "r²SCAN+rVV10", "program": "dft", "known_error": "In our tests on 21 metals, its reflectance near 633 nm missed the measured one by 4 percentage points in the median, but by 19 to 28 in copper, TiN and AuAl₂, and in an earlier test by 38 in VN."}, "notes": ["The spectrum is that of independent particles, without local fields or spin–orbit coupling. The free electrons' damping isn't calculated, but taken as 0.1 eV. The transitions between bands are smeared by 0.1 eV, and their lifetimes, which would smooth peaks and dips, are left out.", "A reflectance is a flat surface's at normal incidence, and the colour is that of its mirror reflection in daylight. They and ε are means over polarisations. The film is free-standing and has that mean ε, and the sunlight is AM1.5G. The sphere is far smaller than the wavelength, and a value for a range is a mean over photon energy. The dip is the lowest clear local minimum from 390 to 750 nm, and its place is only rough.", "Local fields would change ε most for light polarised perpendicular to its layers.", "The lowest plasmon is taken as the first energy at which ε₁ rises through zero with an ε₂ under 2, or under 5 if that zero is sharp. The strongest peak of energy loss can lie far higher. Over 8 eV ε₁ often grazes zero, so the plasmon can be many eV wide, and another zero could have counted. Its energy hasn't been tested against measurement."], "structure": {"cell": {"a": 4.306, "c": 14.315}, "sites": [["Au", "1a", 0, 0, 0], ["In", "1b", "1/3", "2/3", 0.3859], ["In", "1c", "2/3", "1/3", 0.7001], ["Te", "1a", 0, 0, 0.2918], ["Te", "1a", 0, 0, 0.8079], ["Te", "1b", "1/3", "2/3", 0.069], ["Te", "1b", "1/3", "2/3", 0.5787]], "relaxed_in": "r²SCAN+rVV10", "starting_structure": "a calculated one from the Alexandria database"}, "values": {"unscreened_plasma_energy_of_free_electrons_eV": 1.82, "least_unscreened_plasma_energy_over_polarisations_eV": 0.62, "polarisation_of_plasmon_and_onset": "across c", "lowest_plasmon_eV": 14.09, "interband_onset_eV": null, "reflectance_percent": {"450 nm": 35, "550 nm": 34, "633 nm": 32, "650 nm": 31}, "permittivity_at_633_nm": {"ε1": 9.1, "ε2": 8.4}, "dip_in_reflectance": {"wavelength_nm": 700, "reflectance_percent": 28}, "interband_ε2": {"0.5 eV": 12, "0.75 eV": 11, "1 eV": 9.8, "1.25 eV": 12, "1.5 eV": 11, "2 eV": 8.8, "3 eV": 12, "5 eV": 11}, "colour_CIELAB": {"L*": 64, "a*": 1, "b*": -3, "C*": 3}, "sunlight_absorbed_by_an_opaque_piece_percent": 64, "daylight_through_a_10_nm_film_percent": 44, "width_of_hyperbolic_range_eV": 0.0, "absorption_of_a_small_sphere_in_water_um2_per_um3": {"400 to 700 nm": 11, "700 to 1350 nm": 7.5}, "mean_interband_ε2_from_800_to_2500_nm": 11}, "ground_state": {"method": "r²SCAN+rVV10", "program": "dft", "energy_above_hull_meV_per_atom": 105, "magnetic_order": "none"}, "notes_on_the_results": {"notes": ["The free electrons' plasma energy is 1.82 eV (2.2 across c and 0.6 along c). The plasmon is given for light polarised across c, where the crystal conducts best. That polarisation's ε₁ first rises through zero at 0.65 eV, but with an ε₂ of 14 that is too damped to count as a plasmon. The lowest zero that is sharp, or has little loss, is the plasmon at 14.09 eV.", "Up to 8 eV, the mean ε₂ of the transitions between bands has 6 peaks, of which the lowest in energy and the most prominent are 21 at 0.4 eV, 9.6 at 2.2 eV, 12 at 3.0 eV and 12 at 3.8 eV. For light polarised across c, the ε₂ of the transitions between bands is already over 1 at 0.3 eV, the lowest energy that is looked at, so no onset is given. A clear window, in which it stays under 1 just above the plasmon, is looked for only where the plasmon lies under 5 eV.", "At 633 nm, by axis, ε is 6.6 + 4.5i across c and 14 + 16i along c. Depending on the polarisation, it reflects 25% across c and 45% along c, a contrast of 20 points.", "Between 0.5 and 5 eV, a small sphere of it in water absorbs with its most prominent peak at 1.59 eV, where its cross-section for each volume is 12 μm² per μm³ and ε is 2.1 + 6.9i for the polarisation that absorbs most. By 5 eV that cross-section has risen further, to 46. The sphere's plasmon needs ε₁ near −3.5 and a small ε₂.", "From 4.33 eV to 5.10 eV, ε₁ is negative for one polarisation and positive for another, and that is the widest of several such stretches. But to count as hyperbolic it has to be larger in size than ε₂ in both, and no such range is 0.05 eV wide. Within that stretch it comes nearest at 4.88 eV, where ε is 3.1 + 12i across c and −1.9 + 8.8i along c."]}, "run_times": {"this_property": ["r²SCAN+rVV10 single point with independent-particle optics (7 atoms, 300 k-points, 117 bands, k·p interpolation between the k-points): 62 s on 4 vCPUs (Intel Xeon)."]}}